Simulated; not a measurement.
{"material": "amorphous Sn₆₄Zn₂₅Ge₁₁ oxide", "nominal_atomic_percent": {"Ge": 4.0, "O": 63.64, "Sn": 23.27, "Zn": 9.09}, "how_its_cells_were_made": "The learned potential PET-MAD-S 1.6 cooled 6 melts of about 99 atoms (starting temperature 3300 to 3700 K) at 72 to 81 K/ps, with its pressure corrected to DFT's, to 45% of their starting temperature, and then to 300 K in a few ps. VASP, in r²SCAN+rVV10 without spin, then relaxed each glass's atoms and volume at 0 K. Springs kept the hot anions from pairing. So fast a quench leaves more disorder than a real glass has, and the composition may really crystallise or unmix.", "cell": "Number 5 of 6. One cell's values scatter about the glass's.", "atoms_in_the_cell": {"Ge": 4, "O": 63, "Sn": 23, "Zn": 9}, "structure": {"method": "A learned potential's quench, last relaxed in r²SCAN+rVV10 by our DFT code.", "cubic_cell_side_angstrom": 10.726, "positions_angstrom": {"Ge": [[3.02, 8.87, 0.89], [8.01, 4.89, 2.82], [0.57, 10.65, 9.82], [9.0, 8.52, 6.32]], "O": [[9.71, 0.23, 2.82], [0.31, 2.87, 3.4], [4.79, 5.82, 4.73], [4.51, 0.95, 4.19], [0.04, 9.3, 8.7], [2.94, 3.2, 4.35], [1.69, 9.12, 10.49], [3.73, 4.65, 2.16], [6.29, 1.95, 6.37], [8.36, 9.88, 7.59], [9.42, 5.61, 1.9], [8.52, 8.62, 2.79], [0.45, 8.2, 2.35], [8.6, 2.53, 7.89], [9.93, 0.93, 9.17], [3.01, 8.32, 7.92], [4.22, 8.37, 10.43], [5.27, 10.04, 6.98], [2.87, 10.54, 6.2], [0.42, 4.09, 8.78], [0.57, 1.87, 6.71], [1.06, 0.74, 0.59], [6.49, 8.75, 9.41], [4.84, 8.61, 4.19], [5.57, 7.08, 2.23], [7.86, 5.0, 6.75], [9.82, 3.02, 0.58], [9.35, 9.47, 0.25], [7.98, 7.25, 0.13], [8.79, 4.82, 9.4], [4.96, 2.18, 1.06], [6.29, 9.62, 1.36], [0.54, 6.73, 7.52], [7.72, 0.97, 0.27], [7.46, 8.13, 5.52], [2.54, 7.76, 5.01], [8.45, 3.62, 3.94], [2.63, 5.27, 6.67], [5.64, 3.38, 4.27], [7.46, 6.08, 3.99], [2.56, 6.17, 9.43], [7.04, 4.03, 1.72], [5.12, 5.67, 10.44], [4.41, 0.51, 9.72], [3.5, 10.36, 1.63], [9.98, 9.97, 5.76], [2.97, 3.29, 9.92], [1.91, 0.93, 9.01], [10.64, 6.84, 10.35], [2.54, 2.25, 1.99], [10.54, 4.83, 5.92], [1.35, 10.58, 3.81], [8.82, 7.36, 7.75], [10.24, 7.64, 5.14], [1.35, 4.82, 1.01], [3.49, 2.59, 6.99], [2.87, 7.29, 1.67], [1.89, 5.74, 3.82], [5.18, 7.3, 6.94], [5.36, 4.68, 7.08], [8.9, 1.65, 5.42], [6.91, 0.65, 3.18], [6.64, 2.97, 9.52]], "Sn": [[8.47, 8.7, 9.29], [9.73, 5.35, 7.69], [3.78, 6.9, 3.39], [1.74, 4.03, 2.83], [3.21, 5.16, 0.24], [5.98, 7.62, 0.35], [3.04, 1.41, 0.17], [10.33, 4.83, 0.02], [1.81, 2.78, 8.19], [3.98, 4.21, 5.68], [9.63, 7.61, 1.31], [3.91, 8.75, 6.11], [9.5, 0.81, 7.12], [8.62, 2.38, 9.94], [8.13, 10.44, 1.8], [4.36, 2.59, 2.93], [7.24, 2.11, 4.44], [6.53, 6.29, 5.85], [1.36, 7.75, 9.01], [1.16, 6.36, 5.6], [6.83, 3.46, 7.62], [10.53, 9.34, 3.82], [4.49, 0.97, 6.23]], "Zn": [[3.86, 6.33, 7.98], [6.84, 7.94, 3.49], [5.91, 3.97, 0.27], [10.1, 3.2, 5.01], [5.87, 0.56, 0.15], [1.45, 0.78, 5.4], [4.7, 9.5, 8.83], [5.06, 10.2, 2.98], [0.66, 1.18, 2.45]]}}, "density": {"method": "The volume that VASP's r²SCAN+rVV10 gave after the learned potential's quench.", "known_error": "It was 4% from the measured density (root mean square) in 45 oxide glasses and dense films.", "g_per_cm3": 6.21}, "thermal_conductivity": {"method": "Calculated by the harmonic theory of Allen and Feldman, in r²SCAN+rVV10 without spin, by our plane-wave PAW DFT code. That relaxed the cell's atoms again at its volume, to 0.003 eV/Å, and found its force constants by perturbation theory, at 500 eV and Γ. They were interpolated to 4×4×4 wavevectors, with the long-ranged forces of the Born charges. A mode's diffusivity sums its couplings to the others by the heat flux, and we gave that sum's delta function a Gaussian's standard deviation of 1.1 meV, which is four spacings of the lower half of the modes. The modes have Bose–Einstein statistics, and the structure is frozen at every temperature. Anharmonicity, the long free paths of sound waves, any electrons' heat and a film's interfaces are left out.", "known_error": "It usually reads low, and it failed its check on films. For about 55 bulk oxide glasses at room temperature, it gave a median 0.8 of the measured value, and 0.65 to 1.1 for eight in ten. About a quarter of those were measured as diffusivities, which we multiplied by our own heat capacities. For 19 oxide and nitride films the median was 0.8 too, but that range was 0.5 to 1.6, and it predicted the changes between one laboratory's films no better than assuming none. In–Zn and In–Ga–Zn oxides read 0.45 to 0.75, and no oxide of Hf or Zr could be checked. Other temperatures are nearly unchecked, and the cold values can be much lower still, as Si₃N₄'s was at 100 K.", "at_300_k_w_per_m_k": 0.755, "along_x_y_and_z_at_300_k_w_per_m_k": [0.754, 0.755, 0.756], "by_temperature_w_per_m_k": {"100 K": 0.412, "150 K": 0.547, "200 K": 0.642, "250 K": 0.708, "300 K": 0.755, "400 K": 0.812, "500 K": 0.844, "600 K": 0.863}}, "dielectric_response": {"method": "Perturbation theory in r²SCAN+rVV10 by our DFT code, on a shifted 2×2×2 mesh, with the ions' part from the harmonic modes at Γ. One soft mode can dominate that part in a cell.", "known_error": "These weren't themselves checked against measurements. In 356 oxide cells both constants were a median 2% above those of a method in VASP, whose static constant erred by about 25% against measured oxides. That one was 1.6 to 1.8 times too high for five of nine films with much La or Zr, and only 0.4 to 0.6 of the four highest measured constants, those of Nb₂O₅, SrTa₂O₆, LaLuO₃ and a bismuth borate.", "electronic_dielectric_constant": 4.2, "static_dielectric_constant": 15.8, "mean_born_charges_e": {"Ge": 3.64, "O": -2.03, "Sn": 4.06, "Zn": 2.22}}, "run_times": ["r²SCAN+rVV10 relaxation, perturbation theory with a field and Allen–Feldman sums in our DFT code (99 atoms): 629 s on 16 vCPUs (AMD EPYC)."]}